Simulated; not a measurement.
{"material": "amorphous Ta₆₁Mg₃₉ oxide", "nominal_atomic_percent": {"Mg": 13.38, "O": 65.69, "Ta": 20.93}, "how_its_cells_were_made": "The learned potential PET-MAD-S 1.6 cooled 6 melts of about 97 atoms (starting temperature 3900 to 4400 K) at 86 to 97 K/ps, with its pressure corrected to DFT's, to 45% of their starting temperature, and then to 300 K in a few ps. VASP, in r²SCAN+rVV10 without spin, then relaxed each glass's atoms and volume at 0 K. Springs kept the hot anions from pairing. So fast a quench leaves more disorder than a real glass has, and the composition may really crystallise or unmix.", "cell": "Number 4 of 6. One cell's values scatter about the glass's.", "atoms_in_the_cell": {"Mg": 13, "O": 68, "Ta": 22}, "structure": {"method": "A learned potential's quench, last relaxed in r²SCAN+rVV10 by our DFT code.", "cubic_cell_side_angstrom": 10.842, "positions_angstrom": {"Mg": [[2.47, 1.44, 0.18], [6.79, 6.85, 4.71], [10.47, 6.44, 10.17], [10.18, 1.86, 4.81], [9.02, 1.02, 1.62], [0.66, 7.29, 2.63], [3.79, 7.86, 3.87], [4.46, 4.43, 10.72], [9.72, 6.94, 6.83], [2.16, 6.06, 8.22], [7.53, 4.39, 0.69], [7.21, 0.6, 4.95], [4.94, 3.84, 7.46]], "O": [[8.21, 2.27, 5.26], [10.76, 10.67, 1.24], [8.98, 4.97, 6.88], [4.8, 2.34, 3.07], [7.34, 0.02, 0.84], [8.82, 6.63, 8.93], [0.43, 0.82, 6.5], [6.11, 0.43, 6.53], [2.0, 10.58, 10.11], [8.39, 0.63, 7.88], [10.67, 8.84, 3.48], [0.37, 0.54, 3.9], [2.47, 0.85, 2.08], [9.5, 2.5, 2.96], [7.06, 3.42, 7.48], [3.24, 7.8, 8.17], [4.01, 2.17, 7.52], [9.99, 2.62, 7.98], [8.11, 4.94, 4.12], [10.54, 6.05, 3.83], [1.64, 3.15, 7.11], [0.9, 4.18, 2.84], [3.15, 1.31, 4.96], [2.89, 9.77, 3.65], [3.63, 8.8, 10.67], [9.54, 8.3, 10.83], [7.59, 8.21, 3.13], [4.94, 0.1, 1.56], [3.33, 6.8, 2.02], [5.15, 8.41, 2.52], [8.84, 10.38, 5.6], [7.65, 9.33, 8.84], [5.72, 3.79, 4.98], [5.75, 4.56, 9.22], [6.55, 5.78, 6.6], [9.31, 4.83, 1.41], [3.1, 4.5, 4.37], [9.32, 1.68, 10.63], [10.75, 3.78, 5.21], [5.68, 10.63, 3.88], [0.34, 5.21, 8.76], [5.03, 7.72, 5.54], [3.92, 5.56, 7.35], [1.17, 2.89, 0.14], [2.65, 10.63, 7.59], [8.32, 4.1, 9.68], [6.39, 7.05, 8.72], [5.18, 9.16, 7.89], [6.68, 1.55, 9.34], [1.16, 7.87, 9.83], [0.93, 5.85, 6.45], [4.22, 2.38, 10.77], [8.49, 7.64, 5.44], [10.4, 10.32, 9.11], [2.02, 6.99, 4.18], [4.62, 6.59, 10.77], [8.17, 10.59, 3.22], [5.66, 4.75, 1.54], [10.49, 8.74, 6.92], [4.91, 0.01, 9.54], [7.29, 6.32, 0.37], [1.46, 8.67, 1.39], [2.6, 5.35, 10.31], [5.44, 6.07, 3.48], [6.91, 2.57, 0.96], [6.53, 8.53, 0.6], [0.81, 6.18, 0.96], [3.31, 4.06, 1.76]], "Ta": [[8.98, 9.0, 4.25], [5.64, 6.81, 1.46], [6.56, 9.79, 2.22], [7.31, 5.28, 8.44], [0.43, 9.55, 10.57], [1.63, 4.37, 1.04], [8.54, 2.25, 9.16], [4.64, 4.26, 3.29], [2.54, 1.47, 6.72], [4.97, 7.16, 7.31], [7.48, 3.91, 5.65], [1.35, 5.34, 4.64], [1.21, 10.32, 2.75], [10.84, 4.11, 7.26], [5.76, 1.35, 0.26], [9.69, 4.35, 3.1], [6.45, 10.73, 8.19], [4.0, 0.62, 3.35], [2.7, 7.22, 0.33], [3.53, 9.59, 8.96], [10.04, 10.48, 7.23], [7.82, 7.94, 10.09]]}}, "density": {"method": "The volume that VASP's r²SCAN+rVV10 gave after the learned potential's quench.", "known_error": "It was 4% from the measured density (root mean square) in 45 oxide glasses and dense films.", "g_per_cm3": 7.02}, "thermal_conductivity": {"method": "Calculated by the harmonic theory of Allen and Feldman, in r²SCAN+rVV10 without spin, by our plane-wave PAW DFT code. That relaxed the cell's atoms again at its volume, to 0.003 eV/Å, and found its force constants by perturbation theory, at 500 eV and Γ. They were interpolated to 4×4×4 wavevectors, with the long-ranged forces of the Born charges. A mode's diffusivity sums its couplings to the others by the heat flux, and we gave that sum's delta function a Gaussian's standard deviation of 1.1 meV, which is four spacings of the lower half of the modes. The modes have Bose–Einstein statistics, and the structure is frozen at every temperature. Anharmonicity, the long free paths of sound waves, any electrons' heat and a film's interfaces are left out.", "known_error": "It usually reads low, and it failed its check on films. For about 55 bulk oxide glasses at room temperature, it gave a median 0.8 of the measured value, and 0.65 to 1.1 for eight in ten. About a quarter of those were measured as diffusivities, which we multiplied by our own heat capacities. For 19 oxide and nitride films the median was 0.8 too, but that range was 0.5 to 1.6, and it predicted the changes between one laboratory's films no better than assuming none. In–Zn and In–Ga–Zn oxides read 0.45 to 0.75, and no oxide of Hf or Zr could be checked. Other temperatures are nearly unchecked, and the cold values can be much lower still, as Si₃N₄'s was at 100 K.", "cautions": ["Some of these results are doubtful; see the notes after them."], "at_300_k_w_per_m_k": 0.764, "along_x_y_and_z_at_300_k_w_per_m_k": [0.784, 0.802, 0.706], "by_temperature_w_per_m_k": {"100 K": 0.377, "150 K": 0.523, "200 K": 0.63, "250 K": 0.708, "300 K": 0.764, "400 K": 0.835, "500 K": 0.876, "600 K": 0.901}, "notes_on_the_results": {"cautions": ["In this cell, some interpolated modes away from Γ are imaginary, and are left out."]}}, "dielectric_response": {"method": "Perturbation theory in r²SCAN+rVV10 by our DFT code, on a shifted 2×2×2 mesh, with the ions' part from the harmonic modes at Γ. One soft mode can dominate that part in a cell.", "known_error": "These weren't themselves checked against measurements. In 356 oxide cells both constants were a median 2% above those of a method in VASP, whose static constant erred by about 25% against measured oxides. That one was 1.6 to 1.8 times too high for five of nine films with much La or Zr, and only 0.4 to 0.6 of the four highest measured constants, those of Nb₂O₅, SrTa₂O₆, LaLuO₃ and a bismuth borate.", "electronic_dielectric_constant": 3.97, "static_dielectric_constant": 19.4, "mean_born_charges_e": {"Mg": 2.32, "O": -2.24, "Ta": 5.56}}, "run_times": ["r²SCAN+rVV10 relaxation, perturbation theory with a field and Allen–Feldman sums in our DFT code (103 atoms): 539 s on 16 vCPUs (AMD EPYC)."]}